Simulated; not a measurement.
{"material": "amorphous La₀.₈Mg₀.₂O₁.₀₂N₀.₂₅ on GaN", "family": "amorphous insulators on GaN and silicon carbide", "design": {"channel": "GaN", "host": "La", "guest": "Mg", "share": 0.2, "nitrogen": 0.2}, "what": "one periodic stack of amorphous La₀.₈Mg₀.₂O₁.₀₂N₀.₂₅ and GaN(0001), with two interfaces", "formula": "Ga120La36Mg9H18N134O51", "method": "Quenched from the melt with the learned potential PET-MAD, and partly relaxed in r²SCAN with the channel's inner planes held. The barriers use this stack's line-up, HSE06 edges for the channel, and dielectric-dependent PBE0 edges for the vibrating glass. The channel is two mirrored halves, whose backs are capped with hydrogen and face each other across a gap.", "check_against_measurements": {"summary": "Barriers for holes were compared with 18 photoemission values from three groups, mostly of simple oxides on GaN. A change of insulator within one group's values was 0.63 eV off, against 1.03 eV for predicting no change, but among the metal oxides alone it was hardly better than predicting no change. Barriers for electrons failed the same check (1.6 eV off, no better than no change), and oxynitrides, the interface's own dipole and the other properties are unchecked.", "properties": {"barrier for holes": {"bar": "missed, with an error in a change of 0.63 eV, where 0.5 was allowed and predicting no change gives 1.03", "least_change_taken_as_resolved": "0.65 eV"}}, "failed": {"barrier for electrons": "an error in a change of 1.63 eV, against a bar of 0.50 and 1.60 for predicting no change"}}, "known_limit": "Against 12 measured cases on GaN and SiC, ten of this method's conduction edges were within about 0.8 eV, as often high as low. MgO's was about 3 eV too low, and that of an oxide of Al and Ti 1.5 eV too high. So a change in the barrier for electrons between insulators was no better than predicting none.", "caveats": ["By our own rule, a cell is partly crystallised if its cations' strongest Bragg peak is over half a perfect crystal's. Glassy ones have 0.15 to 0.4 of it, and some lie between.", "The hybrid's gaps of these glasses can miss those of real films by about 2 eV either way. Silica's is 9.9 eV against a measured 8.9 (Afanas'ev and Stesmans, 2000), and MgO's barriers on GaN are 2.3 eV for holes and 0.1 for electrons, against a measured 1.2 and 2.8 (Supardan and colleagues, 2019)."], "against_photoemission": "This very pair wasn't compared. In the check's La₂O₃ on GaN, the barrier for holes is 0.97 eV below one group's measured value. Nitrogen moves the valence edge, and this design may miss by another amount.", "quench_ps": 13.8, "partly_crystallised": false, "strongest_bragg_peak_of_the_cations": 0.351, "barriers_ev": {"electrons": 0.632, "holes": -0.331}, "r2scan_gap_at_one_k_point_ev": 0.007, "largest_force_left_ev_angstrom": 0.201, "structure_from_learned_potential": {"lattice_angstrom": [[9.567, 5.524, 0.0], [-9.567, 5.524, 0.0], [0.0, 0.0, 49.32]], "sites_fractional": [["Ga", 0.0043, 0.4989, 0.5678], ["Ga", 0.163, 0.8289, 0.5706], ["Ga", 0.9931, 0.9897, 0.5702], ["Ga", 0.1631, 0.3262, 0.5712], ["Ga", 0.3329, 0.6618, 0.5602], ["Ga", 0.3303, 0.1625, 0.5709], ["Ga", 0.4996, 0.4917, 0.5723], ["Ga", 0.6608, 0.8241, 0.5686], ["Ga", 0.5029, 0.0051, 0.5612], ["Ga", 0.6831, 0.3576, 0.5704], ["Ga", 0.8208, 0.6416, 0.5684], ["Ga", 0.8311, 0.1654, 0.5707], ["N", 0.1704, 0.6699, 0.555], ["N", 0.3297, 0.9963, 0.5566], ["N", 0.1628, 0.1588, 0.5571], ["N", 0.3333, 0.4942, 0.5566], ["N", 0.4993, 0.8342, 0.5549], ["N", 0.4981, 0.3273, 0.5574], ["N", 0.6605, 0.6585, 0.5562], ["N", 0.8279, 0.9937, 0.5568], ["N", 0.6676, 0.1752, 0.5565], ["N", 0.8464, 0.4975, 0.5514], ["N", 0.9927, 0.8212, 0.5574], ["N", 0.0014, 0.329, 0.5562], ["Ga", 0.164, 0.6669, 0.5151], ["Ga", 0.3305, 0.9999, 0.5158], ["Ga", 0.1658, 0.1655, 0.5171], ["Ga", 0.3334, 0.4955, 0.5159], ["Ga", 0.5019, 0.8338, 0.5141], ["Ga", 0.5003, 0.3324, 0.5173], ["Ga", 0.6659, 0.6648, 0.5166], ["Ga", 0.8335, 0.9999, 0.5169], ["Ga", 0.6705, 0.1718, 0.516], ["Ga", 0.8345, 0.4998, 0.5141], ["Ga", 0.9981, 0.8312, 0.5171], ["Ga", 0.0004, 0.333, 0.5168], ["N", 0.0, 0.5, 0.5033], ["N", 0.1667, 0.8333, 0.5033], ["N", 0.0, 0.0, 0.5033], ["N", 0.1667, 0.3333, 0.5033], ["N", 0.3333, 0.6667, 0.5033], ["N", 0.3333, 0.1667, 0.5033], ["N", 0.5, 0.5, 0.5033], ["N", 0.6667, 0.8333, 0.5033], ["N", 0.5, 0.0, 0.5033], ["N", 0.6667, 0.3333, 0.5033], ["N", 0.8333, 0.6667, 0.5033], ["N", 0.8333, 0.1667, 0.5033], ["Ga", 0.0, 0.5, 0.4636], ["Ga", 0.1667, 0.8333, 0.4636], ["Ga", 0.0, 0.0, 0.4636], ["Ga", 0.1667, 0.3333, 0.4636], ["Ga", 0.3333, 0.6667, 0.4636], ["Ga", 0.3333, 0.1667, 0.4636], ["Ga", 0.5, 0.5, 0.4636], ["Ga", 0.6667, 0.8333, 0.4636], ["Ga", 0.5, 0.0, 0.4636], ["Ga", 0.6667, 0.3333, 0.4636], ["Ga", 0.8333, 0.6667, 0.4636], ["Ga", 0.8333, 0.1667, 0.4636], ["N", 0.1667, 0.6667, 0.4506], ["N", 0.3333, 1.0, 0.4506], ["N", 0.1667, 0.1667, 0.4506], ["N", 0.3333, 0.5, 0.4506], ["N", 0.5, 0.8333, 0.4506], ["N", 0.5, 0.3333, 0.4506], ["N", 0.6667, 0.6667, 0.4506], ["N", 0.8333, 1.0, 0.4506], ["N", 0.6667, 0.1667, 0.4506], ["N", 0.8333, 0.5, 0.4506], ["N", 0.0, 0.8333, 0.4506], ["N", 1.0, 0.3333, 0.4506], ["Ga", 0.1667, 0.6667, 0.4109], ["Ga", 0.3333, 1.0, 0.4109], ["Ga", 0.1667, 0.1667, 0.4109], ["Ga", 0.3333, 0.5, 0.4109], ["Ga", 0.5, 0.8333, 0.4109], ["Ga", 0.5, 0.3333, 0.4109], ["Ga", 0.6667, 0.6667, 0.4109], ["Ga", 0.8333, 1.0, 0.4109], ["Ga", 0.6667, 0.1667, 0.4109], ["Ga", 0.8333, 0.5, 0.4109], ["Ga", 0.0, 0.8333, 0.4109], ["Ga", 1.0, 0.3333, 0.4109], ["N", 0.0, 0.5, 0.3979], ["N", 0.1667, 0.8333, 0.3979], ["N", 0.0, 0.0, 0.3979], ["N", 0.1667, 0.3333, 0.3979], ["N", 0.3333, 0.6667, 0.3979], ["N", 0.3333, 0.1667, 0.3979], ["N", 0.5, 0.5, 0.3979], ["N", 0.6667, 0.8333, 0.3979], ["N", 0.5, 0.0, 0.3979], ["N", 0.6667, 0.3333, 0.3979], ["N", 0.8333, 0.6667, 0.3979], ["N", 0.8333, 0.1667, 0.3979], ["Ga", 0.0, 0.5, 0.3583], ["Ga", 0.1667, 0.8333, 0.3583], ["Ga", 0.0, 0.0, 0.3583], ["Ga", 0.1667, 0.3333, 0.3583], ["Ga", 0.3333, 0.6667, 0.3583], ["Ga", 0.3333, 0.1667, 0.3583], ["Ga", 0.5, 0.5, 0.3583], ["Ga", 0.6667, 0.8333, 0.3583], ["Ga", 0.5, 0.0, 0.3583], ["Ga", 0.6667, 0.3333, 0.3583], ["Ga", 0.8333, 0.6667, 0.3583], ["Ga", 0.8333, 0.1667, 0.3583], ["N", 0.1667, 0.6667, 0.3453], ["N", 0.3333, 1.0, 0.3453], ["N", 0.1667, 0.1667, 0.3453], ["N", 0.3333, 0.5, 0.3453], ["N", 0.5, 0.8333, 0.3453], ["N", 0.5, 0.3333, 0.3453], ["N", 0.6667, 0.6667, 0.3453], ["N", 0.8333, 1.0, 0.3453], ["N", 0.6667, 0.1667, 0.3453], ["N", 0.8333, 0.5, 0.3453], ["N", 0.0, 0.8333, 0.3453], ["N", 1.0, 0.3333, 0.3453], ["H", 0.3333, 1.0, 0.3246], ["H", 0.1667, 0.1667, 0.3246], ["H", 0.3333, 0.5, 0.3246], ["H", 0.5, 0.8333, 0.3246], ["H", 0.6667, 0.6667, 0.3246], ["H", 0.6667, 0.1667, 0.3246], ["H", 0.8333, 0.5, 0.3246], ["H", 0.0, 0.8333, 0.3246], ["H", 1.0, 0.3333, 0.3246], ["Ga", 0.9888, 0.4895, 0.999], ["Ga", 0.1651, 0.8324, 0.0077], ["Ga", 0.0208, 0.0167, 0.9981], ["Ga", 0.1702, 0.34, 0.0086], ["Ga", 0.3298, 0.6796, 0.9961], ["Ga", 0.3377, 0.1699, 0.0101], ["Ga", 0.493, 0.5045, 0.9974], ["Ga", 0.661, 0.8283, 0.9975], ["Ga", 0.5044, 0.0154, 0.996], ["Ga", 0.6577, 0.3416, 0.9968], ["Ga", 0.8446, 0.6749, 0.0003], ["Ga", 0.8297, 0.1651, 0.9993], ["N", 0.157, 0.6605, 0.0128], ["N", 0.3338, 0.9996, 0.0142], ["N", 0.1732, 0.1747, 0.0161], ["N", 0.333, 0.5127, 0.0126], ["N", 0.5012, 0.8425, 0.0107], ["N", 0.4983, 0.3421, 0.0131], ["N", 0.6673, 0.6653, 0.0111], ["N", 0.836, 0.9985, 0.0104], ["N", 0.6696, 0.1777, 0.0117], ["N", 0.8293, 0.4997, 0.0122], ["N", 0.0049, 0.8458, 0.014], ["N", 0.9972, 0.3292, 0.0132], ["Ga", 0.1659, 0.6632, 0.0532], ["Ga", 0.3353, 0.9986, 0.0549], ["Ga", 0.1647, 0.1653, 0.0557], ["Ga", 0.3366, 0.5045, 0.0533], ["Ga", 0.5009, 0.835, 0.0512], ["Ga", 0.5041, 0.3382, 0.0537], ["Ga", 0.6671, 0.6673, 0.0518], ["Ga", 0.8329, 0.999, 0.0514], ["Ga", 0.6669, 0.1683, 0.0518], ["Ga", 0.8325, 0.4995, 0.0522], ["Ga", 0.9985, 0.8345, 0.0539], ["Ga", 0.9969, 0.3326, 0.0538], ["N", 0.0, 0.5, 0.0656], ["N", 0.1667, 0.8333, 0.0656], ["N", 0.0, 0.0, 0.0656], ["N", 0.1667, 0.3333, 0.0656], ["N", 0.3333, 0.6667, 0.0656], ["N", 0.3333, 0.1667, 0.0656], ["N", 0.5, 0.5, 0.0656], ["N", 0.6667, 0.8333, 0.0656], ["N", 0.5, 0.0, 0.0656], ["N", 0.6667, 0.3333, 0.0656], ["N", 0.8333, 0.6667, 0.0656], ["N", 0.8333, 0.1667, 0.0656], ["Ga", 0.0, 0.5, 0.1053], ["Ga", 0.1667, 0.8333, 0.1053], ["Ga", 0.0, 0.0, 0.1053], ["Ga", 0.1667, 0.3333, 0.1053], ["Ga", 0.3333, 0.6667, 0.1053], ["Ga", 0.3333, 0.1667, 0.1053], ["Ga", 0.5, 0.5, 0.1053], ["Ga", 0.6667, 0.8333, 0.1053], ["Ga", 0.5, 0.0, 0.1053], ["Ga", 0.6667, 0.3333, 0.1053], ["Ga", 0.8333, 0.6667, 0.1053], ["Ga", 0.8333, 0.1667, 0.1053], ["N", 0.1667, 0.6667, 0.1183], ["N", 0.3333, 1.0, 0.1183], ["N", 0.1667, 0.1667, 0.1183], ["N", 0.3333, 0.5, 0.1183], ["N", 0.5, 0.8333, 0.1183], ["N", 0.5, 0.3333, 0.1183], ["N", 0.6667, 0.6667, 0.1183], ["N", 0.8333, 1.0, 0.1183], ["N", 0.6667, 0.1667, 0.1183], ["N", 0.8333, 0.5, 0.1183], ["N", 0.0, 0.8333, 0.1183], ["N", 1.0, 0.3333, 0.1183], ["Ga", 0.1667, 0.6667, 0.158], ["Ga", 0.3333, 1.0, 0.158], ["Ga", 0.1667, 0.1667, 0.158], ["Ga", 0.3333, 0.5, 0.158], ["Ga", 0.5, 0.8333, 0.158], ["Ga", 0.5, 0.3333, 0.158], ["Ga", 0.6667, 0.6667, 0.158], ["Ga", 0.8333, 1.0, 0.158], ["Ga", 0.6667, 0.1667, 0.158], ["Ga", 0.8333, 0.5, 0.158], ["Ga", 0.0, 0.8333, 0.158], ["Ga", 1.0, 0.3333, 0.158], ["N", 0.0, 0.5, 0.171], ["N", 0.1667, 0.8333, 0.171], ["N", 0.0, 0.0, 0.171], ["N", 0.1667, 0.3333, 0.171], ["N", 0.3333, 0.6667, 0.171], ["N", 0.3333, 0.1667, 0.171], ["N", 0.5, 0.5, 0.171], ["N", 0.6667, 0.8333, 0.171], ["N", 0.5, 0.0, 0.171], ["N", 0.6667, 0.3333, 0.171], ["N", 0.8333, 0.6667, 0.171], ["N", 0.8333, 0.1667, 0.171], ["Ga", 0.0, 0.5, 0.2106], ["Ga", 0.1667, 0.8333, 0.2106], ["Ga", 0.0, 0.0, 0.2106], ["Ga", 0.1667, 0.3333, 0.2106], ["Ga", 0.3333, 0.6667, 0.2106], ["Ga", 0.3333, 0.1667, 0.2106], ["Ga", 0.5, 0.5, 0.2106], ["Ga", 0.6667, 0.8333, 0.2106], ["Ga", 0.5, 0.0, 0.2106], ["Ga", 0.6667, 0.3333, 0.2106], ["Ga", 0.8333, 0.6667, 0.2106], ["Ga", 0.8333, 0.1667, 0.2106], ["N", 0.1667, 0.6667, 0.2236], ["N", 0.3333, 1.0, 0.2236], ["N", 0.1667, 0.1667, 0.2236], ["N", 0.3333, 0.5, 0.2236], ["N", 0.5, 0.8333, 0.2236], ["N", 0.5, 0.3333, 0.2236], ["N", 0.6667, 0.6667, 0.2236], ["N", 0.8333, 1.0, 0.2236], ["N", 0.6667, 0.1667, 0.2236], ["N", 0.8333, 0.5, 0.2236], ["N", 0.0, 0.8333, 0.2236], ["N", 1.0, 0.3333, 0.2236], ["H", 0.3333, 1.0, 0.2443], ["H", 0.1667, 0.1667, 0.2443], ["H", 0.3333, 0.5, 0.2443], ["H", 0.5, 0.8333, 0.2443], ["H", 0.6667, 0.6667, 0.2443], ["H", 0.6667, 0.1667, 0.2443], ["H", 0.8333, 0.5, 0.2443], ["H", 0.0, 0.8333, 0.2443], ["H", 1.0, 0.3333, 0.2443], ["Mg", 0.3145, 0.3093, 0.6289], ["La", 0.1204, 0.7092, 0.8214], ["N", 0.4643, 0.4181, 0.8382], ["N", 0.5519, 0.345, 0.9334], ["Mg", 0.6175, 0.2017, 0.8513], ["O", 0.1692, 0.8326, 0.6084], ["La", 0.4364, 0.444, 0.7512], ["O", 0.9153, 0.5619, 0.7964], ["O", 0.9179, 0.8608, 0.7369], ["O", 0.7747, 0.3904, 0.8504], ["La", 0.7129, 0.9521, 0.892], ["O", 0.1633, 0.5182, 0.9132], ["N", 0.8119, 0.1598, 0.6077], ["La", 0.5987, 0.1786, 0.754], ["O", 0.6581, 0.5584, 0.7706], ["Mg", 0.8565, 0.9892, 0.9584], ["O", 0.4402, 0.6544, 0.6559], ["O", 0.1036, 0.9447, 0.6658], ["O", 0.4398, 0.6438, 0.728], ["La", 0.8489, 0.3745, 0.6954], ["La", 0.939, 0.6382, 0.6298], ["O", 0.4729, 0.4663, 0.6093], ["La", 0.0127, 0.2844, 0.7501], ["La", 0.3204, 0.711, 0.757], ["La", 0.522, 0.947, 0.8115], ["O", 0.0457, 0.5345, 0.6043], ["O", 0.1491, 0.207, 0.8413], ["La", 0.8831, 0.6181, 0.7529], ["O", 0.225, 0.2891, 0.6672], ["N", 0.493, 0.0803, 0.9609], ["O", 0.8756, 0.607, 0.7033], ["O", 0.4801, 0.8602, 0.9095], ["Mg", 0.6429, 0.4352, 0.634], ["La", 0.9837, 0.4647, 0.878], ["O", 0.4009, 0.2047, 0.7452], ["O", 0.247, 0.4402, 0.7743], ["O", 0.4881, 0.4497, 0.704], ["O", 0.8649, 0.75, 0.833], ["La", 0.7013, 0.2464, 0.9383], ["O", 0.9067, 0.6994, 0.9645], ["O", 0.1041, 0.728, 0.8682], ["O", 0.4583, 0.5176, 0.9612], ["N", 0.3044, 0.7117, 0.9596], ["O", 0.9722, 0.4447, 0.9619], ["La", 0.297, 0.13, 0.942], ["La", 0.4016, 0.6332, 0.9291], ["O", 0.8797, 0.5789, 0.9082], ["La", 0.0639, 0.3023, 0.9391], ["O", 0.9224, 0.9816, 0.8723], ["La", 0.2846, 0.5085, 0.6883], ["La", 0.1108, 0.7741, 0.6932], ["Mg", 0.4516, 0.1151, 0.6324], ["O", 0.3273, 0.7049, 0.8054], ["O", 0.1658, 0.3234, 0.6082], ["La", 0.7448, 0.9275, 0.7559], ["La", 0.7946, 0.9705, 0.6294], ["O", 0.8328, 0.1507, 0.9606], ["La", 0.859, 0.3297, 0.8078], ["La", 0.9017, 0.7584, 0.8782], ["N", 0.8621, 0.1083, 0.7903], ["La", 0.9604, 0.012, 0.8218], ["N", 0.8195, 0.0972, 0.7244], ["La", 0.6281, 0.0076, 0.689], ["La", 0.2649, 0.4607, 0.8218], ["O", 0.8196, 0.4257, 0.6504], ["La", 0.9868, 0.0849, 0.6918], ["La", 0.6912, 0.5238, 0.8184], ["O", 0.6102, 0.7955, 0.605], ["O", 0.4823, 0.28, 0.6505], ["Mg", 0.1405, 0.9804, 0.6259], ["N", 0.5849, 0.1949, 0.8077], ["O", 0.6031, 0.1947, 0.7037], ["O", 0.1449, 0.1859, 0.7277], ["O", 0.9307, 0.2196, 0.9], ["N", 0.1505, 0.6391, 0.6637], ["N", 0.7505, 0.5073, 0.5984], ["La", 0.3902, 0.2275, 0.6927], ["O", 0.8504, 0.1666, 0.6671], ["O", 0.6103, 0.019, 0.859], ["La", 0.3432, 0.9164, 0.879], ["O", 0.4423, 0.1647, 0.8701], ["O", 0.1513, 0.7806, 0.7419], ["N", 0.5211, 0.9329, 0.7621], ["O", 0.0721, 0.4249, 0.7118], ["La", 0.3177, 0.744, 0.6317], ["La", 0.0705, 0.6617, 0.9401], ["N", 0.0667, 0.0831, 0.961], ["O", 0.2454, 0.9177, 0.9222], ["Mg", 0.0753, 0.1768, 0.8795], ["O", 0.754, 0.8878, 0.6779], ["O", 0.6821, 0.8201, 0.9591], ["N", 0.6462, 0.3951, 0.9584], ["O", 0.3145, 0.1369, 0.609], ["O", 0.977, 0.9615, 0.6076], ["O", 0.4602, 0.967, 0.6505], ["O", 0.8357, 0.3749, 0.7507], ["La", 0.3476, 0.164, 0.8232], ["O", 0.7107, 0.6281, 0.6486], ["La", 0.7013, 0.6126, 0.9402], ["La", 0.9853, 0.339, 0.6318], ["La", 0.4648, 0.3695, 0.8857], ["N", 0.0685, 0.4721, 0.8345], ["O", 0.1396, 0.0154, 0.7966], ["Mg", 0.3993, 0.9014, 0.9421], ["Mg", 0.5595, 0.6375, 0.6292], ["La", 0.1578, 0.0073, 0.7517], ["La", 0.6942, 0.6671, 0.6922], ["O", 0.6724, 0.7157, 0.897], ["O", 0.2369, 0.2522, 0.9061], ["O", 0.322, 0.9378, 0.8317]]}, "structure_after_r2scan": {"lattice_angstrom": [[9.567, 5.524, 0.0], [-9.567, 5.524, 0.0], [0.0, 0.0, 49.32]], "sites_fractional": [["Ga", 0.005, 0.4989, 0.5677], ["Ga", 0.1651, 0.8303, 0.571], ["Ga", 0.9941, 0.9896, 0.5707], ["Ga", 0.1632, 0.3263, 0.5701], ["Ga", 0.3349, 0.6645, 0.5605], ["Ga", 0.329, 0.1601, 0.5702], ["Ga", 0.4984, 0.4909, 0.5718], ["Ga", 0.6598, 0.8246, 0.5684], ["Ga", 0.5024, 0.0068, 0.5698], ["Ga", 0.683, 0.3546, 0.5699], ["Ga", 0.8206, 0.6412, 0.5682], ["Ga", 0.8305, 0.1646, 0.5709], ["N", 0.1704, 0.6698, 0.5552], ["N", 0.3294, 0.9954, 0.5564], ["N", 0.1619, 0.1582, 0.5568], ["N", 0.3338, 0.4952, 0.5564], ["N", 0.5004, 0.8371, 0.5553], ["N", 0.4982, 0.3276, 0.5571], ["N", 0.6604, 0.6581, 0.5562], ["N", 0.8292, 0.9929, 0.5568], ["N", 0.6678, 0.1742, 0.5569], ["N", 0.8468, 0.498, 0.5513], ["N", 0.993, 0.8209, 0.5577], ["N", 0.001, 0.3294, 0.5559], ["Ga", 0.1644, 0.6673, 0.5154], ["Ga", 0.3329, 0.9996, 0.5167], ["Ga", 0.1658, 0.1649, 0.5171], ["Ga", 0.3336, 0.4964, 0.516], ["Ga", 0.5022, 0.8364, 0.5153], ["Ga", 0.5, 0.3322, 0.5173], ["Ga", 0.6657, 0.6651, 0.5166], ["Ga", 0.8339, 0.9999, 0.5171], ["Ga", 0.6677, 0.1692, 0.5171], ["Ga", 0.8343, 0.4994, 0.5141], ["Ga", 0.9986, 0.8313, 0.5174], ["Ga", 0.9995, 0.3325, 0.5168], ["N", 0.0, 0.5, 0.5033], ["N", 0.1667, 0.8333, 0.5033], ["N", 0.0, 0.0, 0.5033], ["N", 0.1667, 0.3333, 0.5033], ["N", 0.3333, 0.6667, 0.5033], ["N", 0.3333, 0.1667, 0.5033], ["N", 0.5, 0.5, 0.5033], ["N", 0.6667, 0.8333, 0.5033], ["N", 0.5, 0.0, 0.5033], ["N", 0.6667, 0.3333, 0.5033], ["N", 0.8333, 0.6667, 0.5033], ["N", 0.8333, 0.1667, 0.5033], ["Ga", 0.0, 0.5, 0.4636], ["Ga", 0.1667, 0.8333, 0.4636], ["Ga", 0.0, 0.0, 0.4636], ["Ga", 0.1667, 0.3333, 0.4636], ["Ga", 0.3333, 0.6667, 0.4636], ["Ga", 0.3333, 0.1667, 0.4636], ["Ga", 0.5, 0.5, 0.4636], ["Ga", 0.6667, 0.8333, 0.4636], ["Ga", 0.5, 0.0, 0.4636], ["Ga", 0.6667, 0.3333, 0.4636], ["Ga", 0.8333, 0.6667, 0.4636], ["Ga", 0.8333, 0.1667, 0.4636], ["N", 0.1667, 0.6667, 0.4506], ["N", 0.3333, 1.0, 0.4506], ["N", 0.1667, 0.1667, 0.4506], ["N", 0.3333, 0.5, 0.4506], ["N", 0.5, 0.8333, 0.4506], ["N", 0.5, 0.3333, 0.4506], ["N", 0.6667, 0.6667, 0.4506], ["N", 0.8333, 1.0, 0.4506], ["N", 0.6667, 0.1667, 0.4506], ["N", 0.8333, 0.5, 0.4506], ["N", 0.0, 0.8333, 0.4506], ["N", 1.0, 0.3333, 0.4506], ["Ga", 0.1667, 0.6667, 0.4109], ["Ga", 0.3333, 1.0, 0.4109], ["Ga", 0.1667, 0.1667, 0.4109], ["Ga", 0.3333, 0.5, 0.4109], ["Ga", 0.5, 0.8333, 0.4109], ["Ga", 0.5, 0.3333, 0.4109], ["Ga", 0.6667, 0.6667, 0.4109], ["Ga", 0.8333, 1.0, 0.4109], ["Ga", 0.6667, 0.1667, 0.4109], ["Ga", 0.8333, 0.5, 0.4109], ["Ga", 0.0, 0.8333, 0.4109], ["Ga", 1.0, 0.3333, 0.4109], ["N", 0.0, 0.5, 0.3979], ["N", 0.1667, 0.8333, 0.3979], ["N", 0.0, 0.0, 0.3979], ["N", 0.1667, 0.3333, 0.3979], ["N", 0.3333, 0.6667, 0.3979], ["N", 0.3333, 0.1667, 0.3979], ["N", 0.5, 0.5, 0.3979], ["N", 0.6667, 0.8333, 0.3979], ["N", 0.5, 0.0, 0.3979], ["N", 0.6667, 0.3333, 0.3979], ["N", 0.8333, 0.6667, 0.3979], ["N", 0.8333, 0.1667, 0.3979], ["Ga", 0.0, 0.5, 0.3583], ["Ga", 0.1667, 0.8333, 0.3583], ["Ga", 0.0, 0.0, 0.3583], ["Ga", 0.1667, 0.3333, 0.3583], ["Ga", 0.3333, 0.6667, 0.3583], ["Ga", 0.3333, 0.1667, 0.3583], ["Ga", 0.5, 0.5, 0.3583], ["Ga", 0.6667, 0.8333, 0.3583], ["Ga", 0.5, 0.0, 0.3583], ["Ga", 0.6667, 0.3333, 0.3583], ["Ga", 0.8333, 0.6667, 0.3583], ["Ga", 0.8333, 0.1667, 0.3583], ["N", 0.1667, 0.6667, 0.3453], ["N", 0.3333, 1.0, 0.3453], ["N", 0.1667, 0.1667, 0.3453], ["N", 0.3333, 0.5, 0.3453], ["N", 0.5, 0.8333, 0.3453], ["N", 0.5, 0.3333, 0.3453], ["N", 0.6667, 0.6667, 0.3453], ["N", 0.8333, 1.0, 0.3453], ["N", 0.6667, 0.1667, 0.3453], ["N", 0.8333, 0.5, 0.3453], ["N", 0.0, 0.8333, 0.3453], ["N", 1.0, 0.3333, 0.3453], ["H", 0.3333, 1.0, 0.3246], ["H", 0.1667, 0.1667, 0.3246], ["H", 0.3333, 0.5, 0.3246], ["H", 0.5, 0.8333, 0.3246], ["H", 0.6667, 0.6667, 0.3246], ["H", 0.6667, 0.1667, 0.3246], ["H", 0.8333, 0.5, 0.3246], ["H", 0.0, 0.8333, 0.3246], ["H", 1.0, 0.3333, 0.3246], ["Ga", 0.9928, 0.4928, 0.9994], ["Ga", 0.1685, 0.8357, 0.0075], ["Ga", 0.023, 0.0195, 0.9983], ["Ga", 0.1702, 0.3343, 0.0066], ["Ga", 0.3308, 0.6791, 0.9965], ["Ga", 0.3378, 0.1702, 0.0006], ["Ga", 0.4935, 0.5042, 0.9979], ["Ga", 0.6637, 0.8296, 0.9977], ["Ga", 0.5044, 0.0151, 0.9968], ["Ga", 0.6574, 0.3432, 0.9968], ["Ga", 0.8465, 0.6758, 0.0006], ["Ga", 0.8304, 0.1685, 0.9996], ["N", 0.1589, 0.6627, 0.0133], ["N", 0.336, 0.0017, 0.0143], ["N", 0.1755, 0.1738, 0.0163], ["N", 0.331, 0.5104, 0.0126], ["N", 0.5033, 0.8418, 0.0111], ["N", 0.4974, 0.3417, 0.0132], ["N", 0.6693, 0.6667, 0.0115], ["N", 0.8368, 0.0009, 0.0107], ["N", 0.6704, 0.1792, 0.0122], ["N", 0.8316, 0.5009, 0.0125], ["N", 0.0065, 0.8469, 0.0142], ["N", 0.9997, 0.3309, 0.0133], ["Ga", 0.166, 0.664, 0.053], ["Ga", 0.3359, 0.002, 0.0536], ["Ga", 0.1673, 0.1656, 0.0545], ["Ga", 0.3353, 0.5033, 0.0526], ["Ga", 0.5011, 0.8354, 0.051], ["Ga", 0.5004, 0.3349, 0.0524], ["Ga", 0.6666, 0.6666, 0.0516], ["Ga", 0.8333, 0.9994, 0.0511], ["Ga", 0.6668, 0.1687, 0.0517], ["Ga", 0.8319, 0.4989, 0.0519], ["Ga", 0.9991, 0.8352, 0.0535], ["Ga", 0.9983, 0.3325, 0.0532], ["N", 0.0, 0.5, 0.0656], ["N", 0.1667, 0.8333, 0.0656], ["N", 0.0, 0.0, 0.0656], ["N", 0.1667, 0.3333, 0.0656], ["N", 0.3333, 0.6667, 0.0656], ["N", 0.3333, 0.1667, 0.0656], ["N", 0.5, 0.5, 0.0656], ["N", 0.6667, 0.8333, 0.0656], ["N", 0.5, 0.0, 0.0656], ["N", 0.6667, 0.3333, 0.0656], ["N", 0.8333, 0.6667, 0.0656], ["N", 0.8333, 0.1667, 0.0656], ["Ga", 0.0, 0.5, 0.1053], ["Ga", 0.1667, 0.8333, 0.1053], ["Ga", 0.0, 0.0, 0.1053], ["Ga", 0.1667, 0.3333, 0.1053], ["Ga", 0.3333, 0.6667, 0.1053], ["Ga", 0.3333, 0.1667, 0.1053], ["Ga", 0.5, 0.5, 0.1053], ["Ga", 0.6667, 0.8333, 0.1053], ["Ga", 0.5, 0.0, 0.1053], ["Ga", 0.6667, 0.3333, 0.1053], ["Ga", 0.8333, 0.6667, 0.1053], ["Ga", 0.8333, 0.1667, 0.1053], ["N", 0.1667, 0.6667, 0.1183], ["N", 0.3333, 1.0, 0.1183], ["N", 0.1667, 0.1667, 0.1183], ["N", 0.3333, 0.5, 0.1183], ["N", 0.5, 0.8333, 0.1183], ["N", 0.5, 0.3333, 0.1183], ["N", 0.6667, 0.6667, 0.1183], ["N", 0.8333, 1.0, 0.1183], ["N", 0.6667, 0.1667, 0.1183], ["N", 0.8333, 0.5, 0.1183], ["N", 0.0, 0.8333, 0.1183], ["N", 1.0, 0.3333, 0.1183], ["Ga", 0.1667, 0.6667, 0.158], ["Ga", 0.3333, 1.0, 0.158], ["Ga", 0.1667, 0.1667, 0.158], ["Ga", 0.3333, 0.5, 0.158], ["Ga", 0.5, 0.8333, 0.158], ["Ga", 0.5, 0.3333, 0.158], ["Ga", 0.6667, 0.6667, 0.158], ["Ga", 0.8333, 1.0, 0.158], ["Ga", 0.6667, 0.1667, 0.158], ["Ga", 0.8333, 0.5, 0.158], ["Ga", 0.0, 0.8333, 0.158], ["Ga", 1.0, 0.3333, 0.158], ["N", 0.0, 0.5, 0.171], ["N", 0.1667, 0.8333, 0.171], ["N", 0.0, 0.0, 0.171], ["N", 0.1667, 0.3333, 0.171], ["N", 0.3333, 0.6667, 0.171], ["N", 0.3333, 0.1667, 0.171], ["N", 0.5, 0.5, 0.171], ["N", 0.6667, 0.8333, 0.171], ["N", 0.5, 0.0, 0.171], ["N", 0.6667, 0.3333, 0.171], ["N", 0.8333, 0.6667, 0.171], ["N", 0.8333, 0.1667, 0.171], ["Ga", 0.0, 0.5, 0.2106], ["Ga", 0.1667, 0.8333, 0.2106], ["Ga", 0.0, 0.0, 0.2106], ["Ga", 0.1667, 0.3333, 0.2106], ["Ga", 0.3333, 0.6667, 0.2106], ["Ga", 0.3333, 0.1667, 0.2106], ["Ga", 0.5, 0.5, 0.2106], ["Ga", 0.6667, 0.8333, 0.2106], ["Ga", 0.5, 0.0, 0.2106], ["Ga", 0.6667, 0.3333, 0.2106], ["Ga", 0.8333, 0.6667, 0.2106], ["Ga", 0.8333, 0.1667, 0.2106], ["N", 0.1667, 0.6667, 0.2236], ["N", 0.3333, 1.0, 0.2236], ["N", 0.1667, 0.1667, 0.2236], ["N", 0.3333, 0.5, 0.2236], ["N", 0.5, 0.8333, 0.2236], ["N", 0.5, 0.3333, 0.2236], ["N", 0.6667, 0.6667, 0.2236], ["N", 0.8333, 1.0, 0.2236], ["N", 0.6667, 0.1667, 0.2236], ["N", 0.8333, 0.5, 0.2236], ["N", 0.0, 0.8333, 0.2236], ["N", 1.0, 0.3333, 0.2236], ["H", 0.3333, 1.0, 0.2443], ["H", 0.1667, 0.1667, 0.2443], ["H", 0.3333, 0.5, 0.2443], ["H", 0.5, 0.8333, 0.2443], ["H", 0.6667, 0.6667, 0.2443], ["H", 0.6667, 0.1667, 0.2443], ["H", 0.8333, 0.5, 0.2443], ["H", 0.0, 0.8333, 0.2443], ["H", 1.0, 0.3333, 0.2443], ["Mg", 0.3107, 0.3046, 0.6274], ["La", 0.1249, 0.7106, 0.8206], ["N", 0.459, 0.4172, 0.8392], ["N", 0.5502, 0.3473, 0.9353], ["Mg", 0.6149, 0.2044, 0.8518], ["O", 0.1669, 0.83, 0.6092], ["La", 0.4184, 0.4176, 0.7486], ["O", 0.9101, 0.5722, 0.7977], ["O", 0.9111, 0.846, 0.7456], ["O", 0.7651, 0.3978, 0.8523], ["La", 0.713, 0.9563, 0.8918], ["O", 0.1585, 0.5292, 0.913], ["N", 0.8196, 0.1566, 0.6081], ["La", 0.6007, 0.1697, 0.753], ["O", 0.6382, 0.5304, 0.7697], ["Mg", 0.8581, 0.9988, 0.9583], ["O", 0.4536, 0.6676, 0.6575], ["O", 0.1384, 0.9736, 0.6684], ["O", 0.4309, 0.6302, 0.7273], ["La", 0.8448, 0.3698, 0.6939], ["La", 0.9351, 0.6309, 0.6292], ["O", 0.475, 0.4666, 0.6093], ["La", 0.0052, 0.2775, 0.7507], ["La", 0.3209, 0.7053, 0.757], ["La", 0.5267, 0.948, 0.8118], ["O", 0.0437, 0.5303, 0.6043], ["O", 0.1423, 0.2102, 0.8415], ["La", 0.8729, 0.6125, 0.753], ["O", 0.2049, 0.2896, 0.6635], ["N", 0.4966, 0.0808, 0.9619], ["O", 0.8658, 0.6044, 0.7032], ["O", 0.4806, 0.8653, 0.9102], ["Mg", 0.6316, 0.4362, 0.6316], ["La", 0.9763, 0.4694, 0.8772], ["O", 0.3972, 0.1855, 0.7438], ["O", 0.2406, 0.4311, 0.7742], ["O", 0.4723, 0.429, 0.7018], ["O", 0.8321, 0.7569, 0.8326], ["La", 0.6906, 0.2396, 0.9369], ["O", 0.9104, 0.7044, 0.9653], ["O", 0.098, 0.732, 0.8672], ["O", 0.4622, 0.529, 0.9621], ["N", 0.3055, 0.7151, 0.9605], ["O", 0.9842, 0.4549, 0.9627], ["La", 0.2899, 0.1372, 0.9391], ["La", 0.3997, 0.6357, 0.9294], ["O", 0.8768, 0.5893, 0.9088], ["La", 0.0613, 0.3128, 0.938], ["O", 0.9267, 0.9847, 0.8743], ["La", 0.2818, 0.5032, 0.687], ["La", 0.1031, 0.7736, 0.6931], ["Mg", 0.4604, 0.1132, 0.6281], ["O", 0.3298, 0.7028, 0.8058], ["O", 0.1686, 0.3253, 0.6068], ["La", 0.7396, 0.9216, 0.7559], ["La", 0.797, 0.9665, 0.6296], ["O", 0.8305, 0.1575, 0.9613], ["La", 0.8531, 0.3343, 0.8069], ["La", 0.8908, 0.7571, 0.8766], ["N", 0.852, 0.1028, 0.7909], ["La", 0.9575, 0.0134, 0.8212], ["N", 0.8047, 0.0912, 0.7257], ["La", 0.6331, 0.0022, 0.6882], ["La", 0.2587, 0.4549, 0.8213], ["O", 0.825, 0.4234, 0.6504], ["La", 0.0013, 0.1114, 0.6907], ["La", 0.6824, 0.528, 0.8172], ["O", 0.6127, 0.797, 0.605], ["O", 0.4822, 0.2737, 0.6483], ["Mg", 0.1474, 0.9829, 0.6269], ["N", 0.5837, 0.1936, 0.8087], ["O", 0.6019, 0.1914, 0.7031], ["O", 0.1394, 0.1767, 0.7298], ["O", 0.9235, 0.2229, 0.9002], ["N", 0.1578, 0.6423, 0.6661], ["N", 0.7522, 0.5044, 0.5982], ["La", 0.3949, 0.2028, 0.6899], ["O", 0.8429, 0.1638, 0.6669], ["O", 0.6123, 0.0251, 0.8602], ["La", 0.3401, 0.9164, 0.8793], ["O", 0.4408, 0.1661, 0.8724], ["O", 0.1468, 0.7701, 0.7412], ["N", 0.5145, 0.9259, 0.7633], ["O", 0.0557, 0.3769, 0.7071], ["La", 0.3231, 0.7563, 0.6335], ["La", 0.0702, 0.6672, 0.9391], ["N", 0.0684, 0.0951, 0.9617], ["O", 0.2427, 0.9163, 0.9227], ["Mg", 0.0735, 0.1833, 0.8794], ["O", 0.7699, 0.8899, 0.6793], ["O", 0.6889, 0.8252, 0.9599], ["N", 0.6515, 0.3973, 0.9585], ["O", 0.3116, 0.137, 0.6081], ["O", 0.9806, 0.9599, 0.6084], ["O", 0.4492, 0.9719, 0.6533], ["O", 0.8418, 0.3714, 0.754], ["La", 0.3487, 0.1624, 0.8235], ["O", 0.7058, 0.6256, 0.648], ["La", 0.7041, 0.6145, 0.9403], ["La", 0.9934, 0.3381, 0.6317], ["La", 0.4685, 0.3795, 0.8849], ["N", 0.0635, 0.4741, 0.8343], ["O", 0.1433, 0.017, 0.7978], ["Mg", 0.3967, 0.9039, 0.9426], ["Mg", 0.5565, 0.6393, 0.6287], ["La", 0.154, 0.9968, 0.7526], ["La", 0.6781, 0.6574, 0.6911], ["O", 0.6676, 0.715, 0.8979], ["O", 0.2351, 0.2717, 0.9061], ["O", 0.326, 0.9386, 0.8325]]}, "definitions": "The barrier for holes is the channel's valence edge less the insulator's, and that for electrons is the insulator's conduction edge less the channel's. By our own rule, the glass's valence edge passes over one filled level for every 20 anions, which in oxides usually puts it 0.2 to 0.7 eV under the highest, and with nitrogen can put it further. Its conduction edge passes over up to as many empty levels that are spread over fewer than ten atoms.", "run_times": ["r²SCAN and HSE06 on the channel's crystal (4 atoms): 11 s on 16 vCPUs (Intel Xeon).", "melt, quench and vibrations of the glass with PET-MAD, 6 runs (91 atoms): 867 to 961 s each on 4 vCPUs (Intel Xeon).", "r²SCAN relaxation of the glass in the DFT code, 6 runs (91 atoms): 264 to 582 s each on 16 vCPUs (Intel Xeon).", "levels of the glass in the DFT code, once with HSE06 and twice with dielectric-dependent PBE0, 6 runs (91 atoms): 442 to 531 s each on 16 vCPUs (Intel Xeon).", "melt and quench of the insulator on the channel with PET-MAD, 10 runs (278 atoms): 821 to 1,419 s each on 16 vCPUs (AMD EPYC, Intel Xeon).", "r²SCAN relaxation of the stack in the DFT code, 10 runs (368 atoms): 492 to 2,160 s each on 16 vCPUs (Intel Xeon)."]}